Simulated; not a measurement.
{"formula": "Pd8In2Se", "space_group": "P4/mmm", "property": "shifts of the vibrations at Γ with pressure", "method": {"name": "harmonic modes at Γ, from force constants by perturbation theory in r²SCAN, in cells with 2% less and more volume, with the shape and atoms relaxed", "program": "The DFT code, with our own scripts for the modes and their slopes", "known_error": "In our only test on a metal, Sb, the slope was nearly twice the measured one, while in 14 insulators without moments, half of 62 measured slopes, all under 10 cm⁻¹ per GPa, were met within 0.4."}, "notes": ["A Grüneisen parameter is −d ln ν/d ln V, and a slope is that times the frequency over the bulk modulus, both at zero pressure and 0 K.", "In our tests, two codes' Grüneisen parameters differed by up to 0.15 for lines above 170 cm⁻¹, and mostly by up to 0.4 for those from 90 to 150, and none under 90 was compared. For a line near 90 cm⁻¹ that pressure softens fast, they were −5.9 and −4.4.", "In our tests on 20 non-magnetic metals in r²SCAN, 1.5 times the k-points along each axis changed the highest line's Grüneisen parameter by 3% or less in 18, and by 10 and 14% in the other two.", "The k-points can move a metal's low modes far: in our tests a denser mesh raised one by half in one metal, and made a large imaginary one real in another."], "caution": "Some of these results are doubtful; see the notes after them.", "structure": {"cell": {"a": 4.031, "c": 11.032}, "sites": [["Pd", "2e", 0, 0.5, 0.5], ["Pd", "2g", 0, 0, 0.3204], ["Pd", "4i", 0, 0.5, 0.1414], ["In", "2h", 0.5, 0.5, 0.3232], ["Se", "1a", 0, 0, 0]], "relaxed_in": "r²SCAN", "starting_structure": "a calculated one from the Materials Project"}, "values": {"highest_mode_slope_cm-1_per_GPa": 4.0, "highest_mode_gruneisen_parameter": 2.91, "least_gruneisen_parameter_of_modes_from_50_cm-1": 2.1, "modes": [{"frequency_cm-1": 60, "symmetry": "Eg", "allowed_in": "Raman", "gruneisen_parameter": 2.3, "slope_cm-1_per_GPa": 0.9, "kinetic_energy_and_motion": "Pd 77%, In 23%"}, {"frequency_cm-1": 74, "symmetry": "Eu", "allowed_in": "infrared", "gruneisen_parameter": 2.3, "slope_cm-1_per_GPa": 1.1, "kinetic_energy_and_motion": "Pd 80%"}, {"frequency_cm-1": 105, "symmetry": "A1g", "allowed_in": "Raman", "gruneisen_parameter": 2.8, "slope_cm-1_per_GPa": 2.0, "kinetic_energy_and_motion": "Pd 89%"}, {"frequency_cm-1": 110, "symmetry": "B2u", "allowed_in": "neither Raman nor infrared", "gruneisen_parameter": 2.7, "slope_cm-1_per_GPa": 2.0, "kinetic_energy_and_motion": "Pd 100%"}, {"frequency_cm-1": 111, "symmetry": "Eg", "allowed_in": "Raman", "gruneisen_parameter": 2.1, "slope_cm-1_per_GPa": 1.6, "kinetic_energy_and_motion": "Pd 68%, In 32%"}, {"frequency_cm-1": 111, "symmetry": "Eu", "allowed_in": "infrared", "gruneisen_parameter": 2.4, "slope_cm-1_per_GPa": 1.8, "kinetic_energy_and_motion": "Pd 44%, In 35%, Se 21%"}, {"frequency_cm-1": 116, "symmetry": "A2u", "allowed_in": "infrared", "gruneisen_parameter": 2.3, "slope_cm-1_per_GPa": 1.8, "kinetic_energy_and_motion": "Pd 71%, In 22%"}, {"frequency_cm-1": 121, "symmetry": "B1g", "allowed_in": "Raman", "gruneisen_parameter": 2.9, "slope_cm-1_per_GPa": 2.3, "kinetic_energy_and_motion": "Pd 100%"}, {"frequency_cm-1": 130, "symmetry": "Eu", "allowed_in": "infrared", "gruneisen_parameter": 2.3, "slope_cm-1_per_GPa": 2.0, "kinetic_energy_and_motion": "Pd 96%"}, {"frequency_cm-1": 132, "symmetry": "A2u", "allowed_in": "infrared", "gruneisen_parameter": 2.2, "slope_cm-1_per_GPa": 1.9, "kinetic_energy_and_motion": "Pd 58%, In 40%"}, {"frequency_cm-1": 133, "symmetry": "B2u", "allowed_in": "neither Raman nor infrared", "gruneisen_parameter": 2.6, "slope_cm-1_per_GPa": 2.3, "kinetic_energy_and_motion": "Pd 100%"}, {"frequency_cm-1": 138, "symmetry": "A1g", "allowed_in": "Raman", "gruneisen_parameter": 2.1, "slope_cm-1_per_GPa": 1.9, "kinetic_energy_and_motion": "In 67%, Pd 33%"}, {"frequency_cm-1": 139, "symmetry": "Eu", "allowed_in": "infrared", "gruneisen_parameter": 2.6, "slope_cm-1_per_GPa": 2.4, "kinetic_energy_and_motion": "Pd 53%, Se 27%, In 20%"}, {"frequency_cm-1": 143, "symmetry": "Eg", "allowed_in": "Raman", "gruneisen_parameter": 2.8, "slope_cm-1_per_GPa": 2.6, "kinetic_energy_and_motion": "Pd 62%, In 38%"}, {"frequency_cm-1": 172, "symmetry": "A1g", "allowed_in": "Raman", "gruneisen_parameter": 2.48, "slope_cm-1_per_GPa": 2.8, "kinetic_energy_and_motion": "Pd 79%, In 21%"}, {"frequency_cm-1": 183, "symmetry": "Eu", "allowed_in": "infrared", "gruneisen_parameter": 2.78, "slope_cm-1_per_GPa": 3.4, "kinetic_energy_and_motion": "Pd 80%"}, {"frequency_cm-1": 186, "symmetry": "Eg", "allowed_in": "Raman", "gruneisen_parameter": 2.54, "slope_cm-1_per_GPa": 3.1, "kinetic_energy_and_motion": "Pd 93%"}, {"frequency_cm-1": 193, "symmetry": "A2u", "allowed_in": "infrared", "gruneisen_parameter": 2.4, "slope_cm-1_per_GPa": 3.1, "kinetic_energy_and_motion": "Pd 82%, In 18%"}, {"frequency_cm-1": 203, "symmetry": "A2u", "allowed_in": "infrared", "gruneisen_parameter": 2.89, "slope_cm-1_per_GPa": 3.9, "kinetic_energy_and_motion": "Se 84%, Pd 15%; stretches Pd–Se"}, {"frequency_cm-1": 205, "symmetry": "Eu", "allowed_in": "infrared", "gruneisen_parameter": 2.91, "slope_cm-1_per_GPa": 4.0, "kinetic_energy_and_motion": "Pd 73%, Se 22%; stretches Pd–Se"}], "bulk_modulus_GPa": 151, "percent_change_of_axes_for_1_percent_of_volume": {"a": 0.34, "c": 0.33}}, "ground_state": {"method": "r²SCAN", "program": "dft", "energy_above_hull_meV_per_atom": 0, "magnetic_order": "none"}, "notes_on_the_results": {"notes": ["If it's really a metal, free electrons largely hide the infrared lines.", "A separate calculation of its harmonic spectrum, by frozen waves, found no imaginary mode at its own wavevectors."]}, "run_times": {"this_property": ["r²SCAN relaxation in a fixed cell, 5 runs (11 atoms, 486 k-points): from 8 s to 12 s (both of those: 3 steps) on 16 vCPUs (AMD EPYC), summing to 53 s.", "r²SCAN DFPT Γ-point phonons with their ground state, 3 runs (11 atoms, 486 k-points): 25 to 31 min each on 16 vCPUs (AMD EPYC), summing to 82 min.", "Together these used 22 vCPU-hours."]}}